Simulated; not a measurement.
{"formula": "Ti5Nb2Co2Zn", "space_group": "P4/mbm", "property": "relaxed structure and formation energy", "method": {"name": "r²SCAN", "program": "dft", "known_error": "On alloys and other crystals with few anions or none in our tests, it missed measured formation enthalpies by 0.05 eV per atom and volumes by 1.5% on average. Its competing phases and elements may have used any of our builds. Put on one zero, their energies agreed within 0.13 meV per atom in nine of ten, but about one magnetic run in fifty ended in another state."}, "notes": ["A learned potential took the relaxation's first steps, and DFT finished it. No distortion of lower symmetry was looked for, except any that an order of spins or orbitals brings, so the crystal may be unstable against one.", "The hull is built from a list of measured and predicted phases of these elements, in the same method. Most of those were relaxed by a learned potential and then loosely by DFT, which in a few left the potential's cell as it was.", "In our tests the cohesive energies of 22 transition metals missed by 0.4 eV per atom on average, and a compound carries its elements' errors in proportion.", "The states at the Fermi level are averaged over about 0.1 eV.", "A label such as Ti1 counts that element's sites, in the structure's order.", "Our list of phases has no other structure of this formula, so none was compared.", "r²SCAN puts the magnetic metals Cr, Fe and Co too low in energy beside many of their compounds, so one that has been made can seem unstable, most of all where that element is among its competing phases. In our tests, the formation energies of CoSb, Co₂P, Zr₂Co, HfCo₂, FeGe, FeSi and Cr₃Si lay about 0.1 to 0.2 eV per atom above measured ones, but those of Pt's alloys with Cr or Fe (CrPt₃, FePt, FePt₃ and Fe₃Pt) lay about as far below."], "values": {"formation_energy_eV_per_atom": -0.109, "energy_above_hull_meV_per_atom": 110, "cohesive_energy_eV_per_atom": 4.83, "band_gap_eV": 0.0, "states_at_fermi_level_per_eV_per_atom": 0.73, "unenhanced_sommerfeld_coefficient_mJ_per_K2_per_mol_of_atoms": 1.71, "density_g_per_cm3": 6.41, "volume_Å3_per_atom": 15.76, "magnetic_order": "none", "dimensions_of_bonding": 3, "is_polar": false, "nearest_neighbours_Å": {"Ti–Co": 2.36, "Ti–Zn": 2.68, "Nb–Co": 2.85}, "neighbours": {"Ti1": "4 Co at 2.39 Å, 4 Nb at 2.94 Å and 6 Ti (2 at 3.03 and 4 at 3.07 Å)", "Ti2": "2 Co at 2.36 Å (80° apart), 2 Zn at 2.68 Å, 5 Ti (2 at 3.03, 1 at 3.07 and 2 at 3.12 Å) and 4 Nb (2 at 3.08 and 2 at 3.12 Å)", "Nb": "3 Co (1 at 2.85 and 2 at 3.12 Å), 10 Ti (2 at 2.94, 4 at 3.08 and 4 at 3.12 Å) and 2 Nb at 3.03 Å", "Co": "6 Ti (4 at 2.36 and 2 at 2.39 Å), 3 Nb (1 at 2.85 and 2 at 3.12 Å) and 2 Co at 3.03 Å", "Zn": "8 Ti at 2.68 Å and 2 Zn at 3.03 Å"}, "shortest_distances_of_other_pairs_Å": {"Nb–Zn": 3.77}, "lowest_mixture_of_other_formulas": [{"formula": "Ti4CoZn", "space_group": "P4/mmm", "share_of_atoms": 0.6, "formation_energy_eV_per_atom": -0.23, "structure_is_from": "OQMD"}, {"formula": "TiCo", "space_group": "Pm-3m", "share_of_atoms": 0.2, "formation_energy_eV_per_atom": -0.408, "structure_is_from": "the Materials Project"}, {"formula": "Nb", "share_of_atoms": 0.2}], "energy_above_that_mixture_meV_per_atom": 110}, "structure": {"cell": {"a": 10.205, "c": 3.026}, "sites": [["Ti", "2c", 0, 0.5, 0.5], ["Ti", "8j", 0.0646, 0.2065, 0.5], ["Nb", "4g", 0.1743, 0.6743, 0], ["Co", "4g", 0.3721, 0.8721, 0], ["Zn", "2a", 0, 0, 0]], "relaxed_in": "r²SCAN", "before_relaxation": {"source": "a calculated one from the Alexandria database", "space_group": "P4/mbm", "cell": {"a": 10.232, "c": 3.051}, "sites": [["Ti", "2c", 0, 0.5, 0.5], ["Ti", "8j", 0.064, 0.2064, 0.5], ["Nb", "4g", 0.1743, 0.6743, 0], ["Co", "4g", 0.372, 0.872, 0], ["Zn", "2a", 0, 0, 0]]}}, "notes_on_the_results": {"notes": ["The formation energy is relative to ω-Ti (lower in r²SCAN than its usual form), bcc Nb, ferromagnetic fcc Co (lower in r²SCAN than its usual form) and hcp Zn.", "No lower state came from starting with parallel or opposed spins."]}, "run_times": {"relaxation_and_ground_state": ["The learned potential PET-OMat, first guess at the structure, which DFT may not use (20 atoms): 6 s on 4 vCPUs (AMD EPYC).", "r²SCAN single point, 2 runs (20 atoms): 16 s (144 k-points, light settings) and 44 s (32 k-points, spin-polarised) on 4 vCPUs.", "r²SCAN single point, 14 runs: from 16 s (20 atoms, 144 k-points, spin-polarised, light settings) to 1.7 min (40 atoms, 72 k-points, spin-polarised, light settings) on 16 vCPUs (Intel Xeon), summing to 11 min.", "r²SCAN relaxation (20 atoms, 126 k-points, 5 steps): 18 s on 16 vCPUs (Intel Xeon).", "r²SCAN single point with band energies (20 atoms, 144 k-points, bands at 102 k-points): 75 s on 16 vCPUs (Intel Xeon).", "Together these used 3.4 vCPU-hours."]}}